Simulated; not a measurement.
{"formula": "Cr4Se3S3", "space_group": "R3", "property": "lattice thermal conductivity", "of": {"temperature_K": 600}, "method": {"name": "the phonons' Boltzmann equation with three-phonon, four-phonon and isotope scattering but none by spins, and wave-like tunnelling between branches, on forces from r²SCAN", "program": "The DFT code, phono3py 4.13 and FourPhonon 1.3, with our own scripts for the force constants", "known_error": "In our test of r²SCAN near 300 K on 44 crystals that are bonded in three dimensions, it lay typically 13% above single crystals' measured values and 50% above polycrystals', and one in ten was off by a factor of 2. None of those was a metal or a magnet, or held hydrogen."}, "notes": ["Se and S are ordered here on sites with like surroundings, over which a real sample may mix them at random. The conductivity is the ordered model's. Scattering by disorder is left out, so the disordered alloy's may be several times lower, above all where it mixes unlike masses.", "The conductivity is a mean over directions, for the perfect lattice as it is at 0 K, whether or not that survives to this temperature.", "The force constants were fitted to the forces in 70 randomly displaced supercells, with Born charges found by perturbation theory with PBEsol+U, on the crystal as relaxed in that, with a U of 2.8 eV on Cr.", "The forces are those of the antiferromagnetic state that was calculated, at 0 K. Heat that the spins carry is left out, and so is their scattering of phonons. That scattering would lower the lattice's part, above all where the spins are disordered. In our test at 300 K, MnF₂, MnO and MnTe, and NiO and Fe₂O₃ with a U, came out at 0.7 to 1.4 times their measured conductivities, but Cr₂O₃ at 3.4 times.", "The strongest bonds set the cubic forces' share, which says little of a loosely held atom.", "The carriers' medians are weighted by the heat that each mode carries, and that of the free path needn't be the product of the other two. These medians follow whichever modes still carry the heat, so more scattering can raise them.", "Branches are counted from the lowest at each wavevector.", "The phonons' mesh has 1,089 wavevectors, and a listed mode's share of the heat is that of all its equivalent wavevectors together. The modes nearest Γ also stand for the longer waves that the mesh misses, so their shares, and those of the lowest frequencies, depend on the mesh.", "Tunnelling between branches is in the conductivity, and is left out of the shares of the heat and of the medians.", "An element's sites are numbered in the order in which the structure lists them.", "The heat capacity and the diffusivity too are the vibrations' alone.", "Wavevectors q are in the reciprocal axes of the conventional cell.", "The remaining notes are on the crystal's structure and ground state.", "r²SCAN can choose the wrong magnetic order, or give one to a crystal that really has none."], "caution": "The crystal's structure or ground state is in some doubt; see the notes after the results.", "values": {"conductivity_W_per_m_K": 4.4, "conductivity_by_axis_W_per_m_K": {"a": 4.9, "b": 4.9, "c": 3.3}, "isotopically_pure_conductivity_W_per_m_K": 4.4, "conductivity_in_100_nm_grains_W_per_m_K": 3.1, "conductivity_by_axis_within_one_100_nm_grain_W_per_m_K": {"a": 3.5, "b": 3.5, "c": 2.2}, "frequency_below_which_heat_is_carried_in_100_nm_grains_cm-1": {"50%": 73, "90%": 139}, "percent_of_heat_by_the_lowest_three_branches_in_100_nm_grains": 81, "lattice_thermal_diffusivity_mm2_per_s": 2.0, "isochoric_heat_capacity_MJ_per_m3_K": 2.16, "heat_carriers": {"median_free_path_nm": 29, "median_speed_km_per_s": 2.8, "median_lifetime_ps": 9.4, "percent_of_heat_capacity_that_carries_half_the_heat": 1.2}, "frequency_below_which_heat_is_carried_cm-1": {"50%": 62, "90%": 124}, "percent_of_heat_by_frequency_cm-1": {"0 to 40": 26, "40 to 60": 20, "60 to 80": 24, "80 to 100": 14, "100 to 120": 5, "120 to 140": 4, "140 to 160": 2, "over 160": 5}, "percent_of_heat_by_branch": {"1": 31, "2": 25, "3": 31, "4": 2, "5": 1, "6": 1, "7 to 30": 9}, "modes_that_carry_the_most_heat": [{"branch": 3, "at": "q = (1/11, 0, 0)", "equivalent_wavevectors": 6, "frequency_cm-1": 30, "speed_km_per_s": 5.2, "lifetime_ps": 54, "percent_of_heat": 7.0}, {"branch": 1, "at": "q = (1/11, 0, 1/3)", "equivalent_wavevectors": 6, "frequency_cm-1": 25, "speed_km_per_s": 2.8, "lifetime_ps": 78, "percent_of_heat": 2.9}, {"branch": 1, "at": "q = (0, 1/11, 1/3)", "equivalent_wavevectors": 6, "frequency_cm-1": 25, "speed_km_per_s": 2.8, "lifetime_ps": 73, "percent_of_heat": 2.7}, {"branch": 3, "at": "q = (0, 0, 1/3)", "equivalent_wavevectors": 2, "frequency_cm-1": 30, "speed_km_per_s": 4.5, "lifetime_ps": 46, "percent_of_heat": 2.0}, {"branch": 3, "at": "q = (1/11, 1/11, 0)", "equivalent_wavevectors": 6, "frequency_cm-1": 52, "speed_km_per_s": 5.0, "lifetime_ps": 18, "percent_of_heat": 1.8}, {"branch": 3, "at": "q = (2/11, 0, 0)", "equivalent_wavevectors": 6, "frequency_cm-1": 59, "speed_km_per_s": 4.8, "lifetime_ps": 19, "percent_of_heat": 1.6}, {"branch": 3, "at": "q = (1/11, 0, 1/3)", "equivalent_wavevectors": 6, "frequency_cm-1": 44, "speed_km_per_s": 4.9, "lifetime_ps": 12, "percent_of_heat": 1.4}, {"branch": 3, "at": "q = (0, 1/11, 1/3)", "equivalent_wavevectors": 6, "frequency_cm-1": 44, "speed_km_per_s": 4.9, "lifetime_ps": 11, "percent_of_heat": 1.3}], "heat_capacity_weighted_anharmonic_linewidth_percent_of_frequency": 1.5, "cubic_forces_at_classical_thermal_displacements_percent_of_harmonic": 23, "four_phonon_percent_of_heat_carrying_phonons_scattering": 6, "tunnelling_percent_of_conductivity": 4}, "structure": {"cell": {"a": 6.117, "c": 17.286}, "sites": [["Cr", "3a", 0, 0, -0.0104], ["Cr", "3a", 0, 0, 0.1542], ["Cr", "3a", 0, 0, 0.3385], ["Cr", "3a", 0, 0, 0.6667], ["Se", "9b", 0.0042, 0.6576, 0.9127], ["S", "9b", 0.0166, 0.345, 0.7394]], "relaxed_in": "r²SCAN", "starting_structure": "a calculated one from the Materials Project"}, "ground_state": {"method": "r²SCAN", "program": "dft", "energy_above_hull_meV_per_atom": 11, "magnetic_order": "antiferromagnetic"}, "notes_on_the_results": {"notes": ["The conductivity would be 6% higher without four-phonon scattering, and unchanged in the relaxation-time approximation.", "Our own correction for the longest sound waves, which phono3py's mesh samples poorly, gives 10% of the conductivity.", "The grains' walls are taken to scatter every phonon. The conductivity in grains includes 0.19 W/(m K) of tunnelling, which was calculated again with the walls' scattering added to the modes' widths. The values by axis within one grain include tunnelling.", "Tunnelling isn't calculated again for the mean values without four-phonon scattering and with one isotope of each element, but is held at 0.19 W/(m K).", "By the fitted force constants, the lowest optical mode at Γ is 127 cm⁻¹, with 76% of its kinetic energy on Se and 21% on Cr; and the lowest mode of the waves that double the cell, at q = (0, 0, 3/2), is 66 cm⁻¹, moving the atoms mostly perpendicular to c, with 51% of its kinetic energy on Se, 34% on Cr (13% on Cr3 and 12% on Cr1) and 15% on S. A mode can be low because its atoms are heavy, so these shares needn't show which atom is held most loosely.", "A separate calculation of its harmonic spectrum, by frozen waves, found no imaginary mode at its own wavevectors.", "The remaining notes are on the crystal's structure and ground state.", "Against the structure on which the magnetic orders were first compared, the lowest one's relaxation shifts atoms by up to 0.06 Å.", "Without a U, the gap in r²SCAN of a compound with moments on an open d shell can be several times too narrow."]}, "run_times": {"this_property": ["Drawing of randomly displaced supercells: 2 s on 4 vCPUs (AMD EPYC).", "r²SCAN single point, 74 runs (spin-polarised): from 24 s (60 atoms, 6 k-points) to 2.4 min (100 atoms, 8 k-points) on 16 vCPUs (AMD EPYC), summing to 72 min.", "PBEsol+U single point, 12 runs (20 atoms, spin-polarised): from 9 s (16 k-points, light settings) to 46 s (32 k-points) on 4 vCPUs (AMD EPYC), summing to 5.2 min.", "PBEsol+U single point, 2 runs (20 atoms, spin-polarised): 15 s (128 k-points) and 15 s (108 k-points) on 16 vCPUs (AMD EPYC).", "PBEsol+U search for the lowest filling of the orbitals, 2 runs (20 atoms, 16 k-points, spin-polarised, light settings): 15 to 44 s each on 4 vCPUs (AMD EPYC).", "PBEsol+U relaxation (20 atoms, 50 k-points, spin-polarised, 5 steps): 18 s on 16 vCPUs (AMD EPYC).", "PBEsol+U single point with band energies, 2 runs (20 atoms, 108 k-points, spin-polarised): 22 s (bands at 12 k-points) and 41 s (bands at 69 k-points) on 16 vCPUs (AMD EPYC).", "PBEsol+U DFPT permittivity and Born charges with their ground state (20 atoms, 108 k-points, 256-point k-mesh for the density and further k-points of its own for the field's response, spin-polarised): 2.0 min on 32 vCPUs (AMD EPYC).", "phono3py and FourPhonon, phonon Boltzmann transport with three-phonon scattering and randomly sampled four-phonon processes, after a fit of force constants to given forces (10 atoms, 1,089 three-phonon q-points): 5.8 min on 16 vCPUs (AMD EPYC).", "Together these used 23 vCPU-hours."]}}